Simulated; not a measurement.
{"formula": "LiSrRu2O8", "space_group": "C2/m", "property": "electric field gradients and quadrupole couplings", "method": {"name": "r²SCAN", "program": "dft", "known_error": "In our tests on 74 crystals, none a known magnet or with a U, 83 quadrupole couplings lay typically 10% from the measured ones, but small ones can be far off, and in four salts with nearly degenerate d orbitals Fe's Mössbauer splittings were mostly 1.6 to 3 times too large."}, "notes": ["The gradients are for atoms at rest. Vzz is the tensor's principal value of largest size. A coupling is the size of eQVzz/h, for the isotope's tabulated quadrupole moment Q (Stone, IAEA, INDC(NDS)-0833, 2021). A site's number counts its element's sites in the structure's order.", "The gradients are those of the magnetic state, whose order, uneven filling of the orbitals or slight distortion can give a site a gradient or an asymmetry that the structure's symmetry forbids. Where it makes a site's atoms differ, the largest is given. An NQR line leaves out the hyperfine field of that order, which would split it.", "The remaining notes are on the crystal's structure and ground state.", "Without a U, r²SCAN can turn an insulating oxide or halide with moments into a metal.", "r²SCAN can give a metal moments that are too large, or that the real one lacks, and can choose the wrong order."], "caution": "Some of these results are doubtful; see the notes after them.", "structure": {"cell": {"a": 8.332, "b": 5.833, "c": 7.346, "beta": 94.36}, "sites": [["Li", "2a", 0, 0, 0], ["Sr", "2c", 0, 0, 0.5], ["Ru", "4i", 0.3778, 0, 0.2206], ["O", "4i", 0.2429, 0, 0.0325], ["O", "4i", 0.2976, 0, 0.4351], ["O", "8j", 0.0072, 0.2478, 0.7833]], "relaxed_in": "r²SCAN", "starting_structure": "a calculated one from the Alexandria database"}, "values": {"sites": {"Li": {"Vzz_1e21_V_per_m2": -0.06, "asymmetry": 0.54, "Vzz_axis": "towards a neighbouring O", "isotope": "7Li", "quadrupole_coupling_size_MHz": 0.062, "highest_NQR_line_MHz": 0.033}, "Sr": {"Vzz_1e21_V_per_m2": -8.65, "asymmetry": 0.31, "isotope": "87Sr", "quadrupole_coupling_size_MHz": 63.8, "highest_NQR_line_MHz": 10.5}, "Ru": {"Vzz_1e21_V_per_m2": -2.9, "asymmetry": 0.38, "isotope": "101Ru", "quadrupole_coupling_size_MHz": 32.3, "highest_NQR_line_MHz": 9.43}, "O1": {"Vzz_1e21_V_per_m2": 7.49, "asymmetry": 0.59, "isotope": "17O", "quadrupole_coupling_size_MHz": 4.64, "highest_NQR_line_MHz": 1.31}, "O2": {"Vzz_1e21_V_per_m2": 8.35, "asymmetry": 0.5, "isotope": "17O", "quadrupole_coupling_size_MHz": 5.17, "highest_NQR_line_MHz": 1.48}, "O3": {"Vzz_1e21_V_per_m2": 9.17, "asymmetry": 0.3, "isotope": "17O", "quadrupole_coupling_size_MHz": 5.68, "highest_NQR_line_MHz": 1.67}}}, "ground_state": {"method": "r²SCAN", "program": "dft", "energy_above_hull_meV_per_atom": 96, "magnetic_order": "ferromagnetic", "kind_of_order_is_decided_in_this_method": false}, "notes_on_the_results": {"notes": ["At Sr, Ru, O1, O2 and O3, a coarser mesh of k-points may change the gradient by up to a quarter, or by 0.04 × 10²¹ V/m² where it is small.", "The remaining notes are on the crystal's structure and ground state.", "The magnetic order is undecided, since the lowest states are too close to rank with confidence.", "The ground state leaves out spin–orbit coupling, which is strong on Ru, and can change or remove the moments, and with them the order and any gap."]}, "run_times": {"this_property": ["r²SCAN single point with electric field gradients, 2 runs (12 atoms, spin-polarised): 41 s (1,080 k-points) and 45 s (576 k-points) on 16 vCPUs (Intel Xeon)."]}}